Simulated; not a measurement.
{"formula": "Mg2ZnO3", "space_group": "Cmc2_1", "property": "effective masses", "method": {"name": "r²SCAN without spin–orbit coupling or phonons, as the bare bands' conductivity masses, averaged over each edge's carriers at 300 K", "program": "The DFT code and BoltzTraP2 26.3.1", "known_error": "We have no test on bands as narrow as its holes', whose masses depend strongly on the functional, and whose real carriers often hop as small polarons, while in our tests the electrons' masses of 12 semiconductors were 8% off HSE06's."}, "notes": ["A carrier's mass is the harmonic mean over directions.", "The distance to the next band is the least at one k-point, among the states within 0.1 eV of the edge.", "The remaining notes are on the crystal's structure and ground state.", "The gap in r²SCAN is typically 20 to 30% too narrow, by our tests."], "caution": "The crystal's structure or ground state is in some doubt; see the notes after the results.", "structure": {"cell": {"a": 9.781, "b": 5.645, "c": 5.131}, "sites": [["Mg", "8b", 0.1663, 0.168, 0], ["Zn", "4a", 0, 0.3324, 0.4979], ["O", "4a", 0, 0.3329, 0.8865], ["O", "8b", 0.1677, 0.1648, 0.3856]], "relaxed_in": "r²SCAN", "starting_structure": "a calculated one from the Alexandria database"}, "values": {"electron_mass_mₑ": 0.34, "electron_masses_by_direction_mₑ": {"along c": 0.34, "along b": 0.35, "along a": 0.35}, "electron_density_of_states_mass_mₑ": 0.34, "effective_density_of_conduction_states_at_300_K_per_cm3": 5e+18, "conduction_bottom_at": "Γ", "distance_to_the_next_conduction_band_eV": 4.43, "hole_mass_mₑ": 3.8, "hole_masses_by_direction_mₑ": {"along c": 2.1, "along b": 5.4, "along a": 8.2}, "hole_density_of_states_mass_mₑ": 4.2, "effective_density_of_valence_states_at_300_K_per_cm3": 2.1e+20, "valence_top_at": "Γ", "distance_to_the_next_valence_band_eV": 0.01}, "ground_state": {"method": "r²SCAN", "program": "dft", "energy_above_hull_meV_per_atom": 72, "magnetic_order": "none"}, "notes_on_the_results": {"notes": ["The remaining notes are on the crystal's structure and ground state.", "Another structure of this formula, one from the Materials Project in space group P-3m1, lies 38 meV per atom below the crystal."]}, "run_times": {"this_property": ["r²SCAN single point with band energies, 3 runs (12 atoms, 72 k-points): from 11 s (bands at 64 k-points) to 13 s (bands at 119 k-points) on 4 vCPUs (AMD EPYC), summing to 36 s.", "r²SCAN single point with band energies, 3 runs (12 atoms, 72 k-points): from 10 s (bands at 275 k-points) to 15 s (bands at 320 k-points) on 16 vCPUs (AMD EPYC), summing to 35 s.", "BoltzTraP2, band interpolation and Boltzmann transport (12 atoms, 7 bands, 506 irreducible k-points): 22 s on 4 vCPUs (Intel Xeon).", "Together these used 13 vCPU-minutes."]}}